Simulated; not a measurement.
{"formula": "PbHfS3", "space_group": "Pnma", "property": "band gap under pressure", "method": {"name": "r²SCAN, from cells of slightly less and more volume with the shape and atoms relaxed, at 0 K", "program": "dft", "known_error": "In our tests of r²SCAN on nine mostly stiff crystals without moments, the gap's dE/d ln V was on average 1.0 eV from the measured one and its dE/dP 7 meV per GPa, though a soft crystal's error per GPa can be many times that."}, "notes": ["The slopes leave out spin–orbit coupling, which can change them."], "caution": "The crystal's structure or ground state is in some doubt; see the notes after the results.", "values": {"gap_slope_with_pressure_meV_per_GPa": null, "gap_slope_with_log_volume_eV": 3.24, "least_direct_gap_slope_with_log_volume_eV": 3.17, "hydrostatic_bulk_modulus_GPa": null}, "structure": {"cell": {"a": 9.181, "b": 3.765, "c": 14.055}, "sites": [["Pb", "4c", 0.0249, 0.25, 0.1734], ["Hf", "4c", 0.1644, 0.25, 0.5492], ["S", "4c", 0.0107, 0.25, 0.3961], ["S", "4c", 0.1725, 0.25, 0.9911], ["S", "4c", 0.2696, 0.25, 0.7131]], "relaxed_in": "r²SCAN", "starting_structure": "a measured one from the Crystallography Open Database"}, "ground_state": {"method": "r²SCAN", "program": "dft", "energy_above_hull_meV_per_atom": 0, "band_gap_eV": 1.73, "band_gap_with_spin_orbit_eV": 1.65, "magnetic_order": "none"}, "notes_on_the_results": {"notes": ["With 2% less and more volume (steps of 0.02 in ln V), and the shape and atoms relaxed, the pressure changes by +0.65 and −0.54 GPa, which is a bulk modulus of 29.9 GPa. Each 1% of volume changes a by 0.50%, b by 0.12% and c by 0.38%. Since layers, chains and molecules are too easily squeezed without dispersion forces, that modulus can't be trusted, and nor can a slope per GPa, so neither counts as a result.", "The r²SCAN gap changes by −66 meV when squeezed and by +63 meV when stretched, so dE/d ln V is 3.24 eV and dE/dP is −108.3 meV per GPa.", "The least direct gap changes by −67 meV when squeezed and by +60 meV when stretched, so its dE/d ln V is 3.17 eV and its dE/dP is −106.1 meV per GPa.", "The remaining notes are on the crystal's structure and ground state.", "Spin–orbit coupling narrows the gap in r²SCAN little, if at all. In our tests on such compounds of Pb, Bi or Po, that gap was typically 20 to 30% narrower than HSE06's, which may itself be too wide."]}, "run_times": {"this_property": ["r²SCAN relaxation in a fixed cell, 6 runs (20 atoms, 84 k-points): from 16 s (3 steps) to 37 s (6 steps) on 16 vCPUs (AMD EPYC), summing to 2.8 min.", "r²SCAN single point with band energies, 3 runs (20 atoms, 20 k-points): from 10 s (bands at 28 k-points) to 15 s (bands at 48 k-points) on 16 vCPUs (AMD EPYC), summing to 38 s.", "Together these used 55 vCPU-minutes."]}}